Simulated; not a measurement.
{"material": "A free film of polar orthorhombic (Pca2₁) Hf0.5Zr0.5O2 with (100) faces, 7 layers of cations thick, at its crystal's own lattice, bare", "series": ["A free film of polar orthorhombic (Pca2₁) Hf0.5Zr0.5O2 with (100) faces, at its crystal's own lattice, bare. What changes is the thickness.", "A free film of a compound in the phase polar orthorhombic (Pca2₁) with (100) faces, 7 layers of cations thick, at its crystal's own lattice, bare. What changes is the compound.", "A free film of Hf0.5Zr0.5O2 with faces that come from the fluorite cube's {100}, 7 layers of cations thick, at its crystal's own lattice, bare. What changes is the phase and its face."], "method": "Plane-wave PAW DFT in VASP 6.6.1, with static nuclei and a 600 eV cutoff, on a neutral periodic film of Zr7Hf7O28 with 14 Å of vacuum and a dipole correction. It was cut from the crystal's r²SCAN+rVV10 structure (indexed on a cell of 5.248, 5.039 and 5.061 Å at 90.0°, 90.2° and 90.0°), with a face of 5.039 × 5.061 Å at 90.0°. Hf and Zr fill alternate planes, which cross the film. Energies are on a 2×2 k-mesh that is shifted off Γ. Levels are on a 2×2 one with Γ, which can miss a band's edge, and so are HSE06's energies, as differences from r²SCAN+rVV10's. One-shot HSE06 is HSE06's energy and levels on r²SCAN+rVV10's orbitals, without self-consistency. There is no vibrational energy, substrate or electrode. The learned potential PET-MAD, with an electrostatic term of ours, relaxed 314 arrangements of a face on 1 cut between the layers of cations, with the inside held, and then 10 whole films. It also relaxed 14 starts made from the forms that like films take at another thickness or strain, in a smaller cell or in a like compound, or from its own with Hf and Zr exchanged. With steps from PET-MAD, r²SCAN+rVV10 relaxed 1 structure. No larger cell was searched, and no other phase unless this film or a like one fell into it. Every atom was free, with no symmetry. The other functionals' values are single points on that structure and on its crystal's. By our own marks, a film keeps its phase if at most a twentieth of its middle layers' bonds break, as few are new, and as vectors they lie within 0.35 Å of the crystal's on average. A bond that moves by over 1.2 Å counts as broken.", "known_errors": ["r²SCAN+rVV10's bare surface energies, as means over Wulff shapes, against 17 measured on oxides, nearly all by calorimetry on powders: 28% off on average (our mark is 25%), and 7 are too large in size; the changes between them are 79% off (mark 50%), and 37 of 49 go the right way. This missed our marks. The measurements disagree too: monoclinic ZrO2 has 3.45 J/m² by its heat of solution (Radha et al., 2009), and 1.93 by that of adsorbing water (Drazin and Castro, 2015).", "r²SCAN+rVV10's shifts of the outer atoms, against 18 from diffraction on TiO2, Al2O3, MgO and ZnO: 64% off on average (our mark is 40%), and 12 are too large in size; 16 of 18 have the right sign. This missed our marks.", "The crystals' ionisation energies in HSE06, one-shot or self-consistent, against 9 from photoemission on oxides and GaN: 7% off on average (our mark is 10%), and 3 are too large in size; the changes between them are 71% off (mark 50%), and 24 of 27 go the right way. This missed our marks.", "A search with twice the effort, from another seed, found a lower form, by over 0.02 J/m², in 0 of 40 bare films that keep their phase. The largest gain was 0.00 J/m², or 0% of their mean surface energy.", "The records give the forms so found, but a film with no such start may have missed as much.", "In PBEsol, Quantum ESPRESSO's energies for each area differ from VASP's by 1.1% on average, in 82 of our bare films.", "On average over the 306 of our bare Hf0.5Zr0.5O2 films that had both, one-shot HSE06 differs from self-consistent HSE06 by 0.2% in the energy for each area, +0.05 eV (+0.6%) in the ionisation energy and +0.13 eV (+2.4%) in the gap."], "thickness_at_the_crystal's_density_nm": 1.84, "r²SCAN+rVV10_phase": "Of the 56 bonds that its middle has as cut, it has broken 0, and it has made 0 new. As vectors they lie 0.09 Å from the crystal's. The coordination there is 6.6. So it keeps its phase.", "energies": {"about": "The film's energy over that of its crystal, for the area of its two faces, so it's their mean.", "surface_energy_J_per_m2": {"r²SCAN+rVV10": 1.878, "r²SCAN": 1.604, "PBEsol": 1.546, "LDA": 1.827, "one-shot HSE06": 1.454, "HSE06": 1.451, "spread_as_percent_of_the_main_value": 23}, "the_compound's_usual_phase": "monoclinic (P2₁/c)", "the_film's_energy_over_that_phase's_crystal_meV_per_cation": {"r²SCAN+rVV10": 465.6, "r²SCAN": 419.4, "PBEsol": 406.8, "LDA": 458.7, "one-shot HSE06": 396.8, "HSE06": 396.5}, "its_own_crystal's_part_of_that_meV_per_cation": {"r²SCAN+rVV10": 38.7, "r²SCAN": 54.6, "PBEsol": 55.2, "LDA": 43.3, "one-shot HSE06": 66.1, "HSE06": 66.5}}, "r²SCAN+rVV10_stress": {"about": "The film's stress beyond its crystal's, as the mean of its two faces. It's positive where a face would shrink, and x is along the cell's first axis.", "surface_stress_N_per_m": {"xx": 1.14, "yy": 0.98, "xy": 0.21}}, "r²SCAN+rVV10_polarisation": {"the_crystal's_bound_charge_by_formal_charges": "0.04 e on each face of the cell (3 μC/cm²), positive on the top", "cations'_mean_shift_against_the_anions_along_x_y_and_the_normal_A": {"in_the_crystal": [0.0, -0.288, 0.015], "in_the_film's_middle": [-0.002, -0.254, 0.006]}, "about_that_shift": "The film's is the crystal's, plus the mean change in each middle cation's offset from the centre of the 8 anions that are its nearest in the unstrained crystal. ", "that_shift_in_the_middle_along_the_crystal's_as_percent_of_it": 88}, "levels_eV": {"the_top's_vacuum_over_the_bottom's": {"r²SCAN+rVV10": -0.24, "r²SCAN": -0.24, "PBEsol": -0.22, "LDA": -0.22, "HSE06": -0.25}, "about_the_edges": "Against the vacuum beside each face. The film's own edges are its last filled and first empty levels, wherever in the film they lie. The crystal's edges are those of the bulk, placed by the mean potential at the middle layers' cations, so they leave out surface states and confinement.", "the_film's_own_edges": {"r²SCAN+rVV10": {"top": {"ionisation_energy": 7.34, "electron_affinity": 3.51}, "bottom": {"ionisation_energy": 7.59, "electron_affinity": 3.76}, "gap": 3.83}, "one-shot HSE06": {"top": {"ionisation_energy": 8.11, "electron_affinity": 3.05}, "bottom": {"ionisation_energy": 8.36, "electron_affinity": 3.29}, "gap": 5.06}, "HSE06": {"top": {"ionisation_energy": 8.06, "electron_affinity": 3.12}, "bottom": {"ionisation_energy": 8.31, "electron_affinity": 3.37}, "gap": 4.94}}, "the_crystal's_edges": {"r²SCAN+rVV10": {"top": {"ionisation_energy": 7.78, "electron_affinity": 3.29}, "bottom": {"ionisation_energy": 8.02, "electron_affinity": 3.54}, "gap": 4.49}, "one-shot HSE06": {"top": {"ionisation_energy": 8.53, "electron_affinity": 2.82}, "bottom": {"ionisation_energy": 8.77, "electron_affinity": 3.07}, "gap": 5.71}, "HSE06": {"top": {"ionisation_energy": 8.52, "electron_affinity": 2.9}, "bottom": {"ionisation_energy": 8.77, "electron_affinity": 3.15}, "gap": 5.62}}}, "r²SCAN+rVV10_structure": {"about": "Coordinations are Hoppe's effective ones, with their weighted bond lengths. An anion's charge is Bader's, with its hydrogens'. A face's anions are those down to 1.2 Å under its outer layer of cations.", "space_group_within_0.05_A": "P1", "its_cut_leaves_two_like_faces": true, "the_crystal": {"coordination": 6.8, "bond_A": 2.139, "bader_charge_e": 2.67, "anions": ["4 O on 3 cations at 2.11 Å, -1.33 e", "4 O on 4 cations at 2.18 Å, -1.34 e"]}, "layers_of_cations_from_the_top": {"coordination": [4.8, 6.2, 6.5, 6.6, 6.6, 6.2, 4.8], "bond_A": [2.052, 2.115, 2.13, 2.133, 2.131, 2.117, 2.051], "bader_charge_e": [2.59, 2.66, 2.67, 2.67, 2.67, 2.66, 2.59]}, "spacings_between_them_A": [2.652, 2.645, 2.637, 2.636, 2.647, 2.665], "their_changes_from_the_crystal's_percent": [1.1, 0.8, 0.5, 0.5, 0.9, 1.6], "each_face's_anions_and_any_foreign_ones_inside": {"top": ["2 O on 2 cations at 2.02 Å, -1.27 e", "1 O on 3 cations at 2.08 Å, -1.31 e", "1 O on 4 cations at 2.23 Å, -1.34 e"], "bottom": ["2 O on 2 cations at 2.02 Å, -1.27 e", "1 O on 3 cations at 2.08 Å, -1.31 e", "1 O on 4 cations at 2.23 Å, -1.35 e"]}, "cell_A": [[5.039, 0.0, 0.0], [0.0, 5.061, 0.0], [0.0, 0.0, 31.9]], "fractional_positions": {"O": "0.5134 0.9690 0.7808; 0.9977 0.4951 0.7748; 0.0484 0.0348 0.7234; 0.5243 0.4701 0.7170; 0.5317 0.9766 0.6996; 0.0537 0.5477 0.6895; 0.9491 0.0683 0.6410; 0.4755 0.4744 0.6304; 0.4717 0.9794 0.6189; 0.9420 0.5726 0.6052; 0.0659 0.0811 0.5590; 0.5385 0.4790 0.5461; 0.5398 0.9831 0.5372; 0.0714 0.5815 0.5221; 0.9417 0.0860 0.4766; 0.4687 0.4820 0.4633; 0.4692 0.9855 0.4544; 0.9368 0.5831 0.4396; 0.0624 0.0843 0.3936; 0.5362 0.4848 0.3815; 0.5342 0.9874 0.3703; 0.0661 0.5780 0.3574; 0.9553 0.0702 0.3099; 0.4837 0.4844 0.3007; 0.4812 0.9858 0.2832; 0.9617 0.5530 0.2750; 0.0017 0.0152 0.2244; 0.4969 0.4781 0.2192", "Hf": "0.7478 0.2170 0.7504; 0.2695 0.2226 0.6700; 0.7375 0.2263 0.5875; 0.2713 0.2303 0.5049; 0.7365 0.2341 0.4222; 0.2676 0.2386 0.3390; 0.7434 0.2474 0.2543", "Zr": "0.2638 0.7309 0.7469; 0.7470 0.7279 0.6611; 0.2678 0.7302 0.5778; 0.7401 0.7318 0.4950; 0.2671 0.7340 0.4124; 0.7438 0.7374 0.3297; 0.2591 0.7362 0.2473"}}, "run_times": ["a crystal's r²SCAN+rVV10 relaxation in VASP, with steps from PET-MAD, 2 runs (12 atoms): 255 to 281 s each on 16 vCPUs (AMD EPYC, Intel Xeon).", "a search of the faces with the learned potential PET-MAD, 2 runs (42 atoms): 96 to 353 s each on 16 vCPUs (AMD EPYC, Intel Xeon).", "a film's r²SCAN+rVV10 relaxation in VASP, with steps from PET-MAD (42 atoms): 513 s on 16 vCPUs (AMD EPYC).", "relaxations with the learned potential PET-MAD, 2 runs (42 atoms): 48 to 60 s each on 8 vCPUs (AMD EPYC).", "a film's single points in VASP, in r²SCAN+rVV10, r²SCAN, PBEsol and the LDA, with Bader's charges by critic2 (42 atoms): 763 s on 16 vCPUs (AMD EPYC).", "a film's one-shot HSE06 single point in VASP, after one in r²SCAN+rVV10 (42 atoms): 656 s on 16 vCPUs (Intel Xeon).", "a film's HSE06 single point in VASP, after one in r²SCAN+rVV10 (42 atoms): 3,186 s on 32 vCPUs (Intel Xeon).", "a crystal's single points in VASP, in r²SCAN+rVV10, r²SCAN, PBEsol and the LDA, with Bader's charges by critic2 (12 atoms): 170 s on 8 vCPUs (AMD EPYC).", "a crystal's one-shot HSE06 single point in VASP, after one in r²SCAN+rVV10, 3 runs (12 atoms): 130 to 210 s each on 8 vCPUs (AMD EPYC).", "a crystal's HSE06 single point in VASP, after one in r²SCAN+rVV10 (12 atoms): 836 s on 16 vCPUs (AMD EPYC).", "a crystal's single points in VASP, in r²SCAN+rVV10, r²SCAN, PBEsol and the LDA, with Bader's charges by critic2, 2 runs (12 atoms): 169 to 322 s each on 16 vCPUs (AMD EPYC).", "a crystal's HSE06 single point in VASP, after one in r²SCAN+rVV10, 2 runs (12 atoms): 929 to 1,161 s each on 32 vCPUs (AMD EPYC)."]}